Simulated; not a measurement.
{"step": "SiCl2OH* → SiClOH* + Cl*", "face": "tetragonal MoSi₂(112)", "about": "Part of a network of reactions for the thermal atomic layer deposition of MoSi2 on itself. The slab was cut from the crystal at rev-vdW-DF2's lattice (a = 3.215, c = 7.867 Å), and is 8.3 Å thick, with its lowest 57% of atoms held and Si outermost. In rev-vdW-DF2 it had the lowest surface energy of 19 endings of 9 low-index faces that aren't polar, each in its smallest cell, at chemical potentials midway between those of the film's equilibria with its two neighbouring solids. In rev-vdW-DF2's tests of this slab with Cl, CO and an adatom, a finer k-mesh than the energies' moved an energy of adsorption by up to 0.02 eV (1.8%), a wider cell (where the site was the same) by 0.03 eV (2.3%), and more held layers by 0.09 eV (7.4%), where the percentages are of those energies' mean size. Its outer atoms shift off their symmetric places, in patterns that lie within 0.02 eV a cell of one another. The film is taken to be this form of the crystal, though it may grow in another, or be amorphous.", "method": "Plane-wave PAW DFT in our DFT code. rev-vdW-DF2 made the structures and vibrations, from starts that learned potentials proposed, and r²SCAN+rVV10, optB88-vdW and RPBE are single points on those structures. optB88-vdW is close kin to rev-vdW-DF2, so their agreement shows little, and RPBE has no dispersion, so it binds large fragments too weakly. A star marks what is adsorbed. Each fragment is alone in its cell on a clean face, where a film that grows is crowded and rough. Energies are electronic, with no zero-point energy unless they say so. The slab is Mo24Si60, with its lowest 48 atoms held, in a cell of 1.24 nm² by 25 Å, with a dipole correction. Its k-mesh is 2×2 shifted for structures and 3×3 for energies, which are extrapolated from a Gaussian smearing of 0.2 eV. Each energy had a search for lower electronic states. rev-vdW-DF2's also tested for a magnet, and the other methods have spin only where it found one. Wavenumbers are with the slab held still, so by the reduced mass the stretch of a bond to one of its atoms is too low, by up to about half where that atom is much the lighter. Reactants and products are each at their lowest found, and apart, from runs that aren't among those timed here. Atoms count as bonded within 1.22 times the sum of their covalent radii plus 0.1 Å, and hollows of different stacking aren't told apart.", "search": "The learned potential PET-MAD began 18 scans and 40 guesses with the bonds half made, and refined the lowest, which it also tried at 24 other places. Another learned potential climbed from 32 copies of the lowest tops. DFT tried 3 of the lowest paths, and a lower one may exist. Moves between sites and conformers are taken to be faster than the step. One calculator jumped between all these structures, which is the likely cause of any warning on its trajectory's energy.", "known_errors": ["Against 15 barriers of small molecules on Ru, Rh, Ir and NiAl, derived from measurements (three are those of functionals that match molecular beams, one of them RPBE), the mean absolute error was 0.41 eV (46% of the mean size) in rev-vdW-DF2, 0.50 (55%) in r²SCAN+rVV10, 0.35 (39%) in optB88-vdW and 0.16 (18%) in RPBE. On average rev-vdW-DF2 put the 7 from the gas 0.56 eV (77%) too low, the 5 splittings on the surface 0.29 eV (31%) too low and the 3 recombinations 0.28 eV (22%) too high. In rev-vdW-DF2, 29 differences between them of over 0.2 eV (0.87 on average) were 58% off, and 86% had the right sign. So rev-vdW-DF2 missed our pass mark (0.2 eV and 25%, with differences under 50% off and 85% right in sign). RPBE met it. Trends between faces are barely tested. No measured case had a halogen, a precursor or a large ligand, or was on Mo or a silicide.", "A random 162 steps were searched again on PET-MAD alone, about three times as hard and from another seed. In rev-vdW-DF2 its top was over 0.1 eV lower (about 14% of a typical barrier) in 24, and that much higher in 11. Only 10 of the lower ones were converged saddles that lead to the products, and those were at most 0.5 eV lower.", "As a test of the program alone, VASP made r²SCAN+rVV10 single points on the same structures for 1099 steps of smaller fragments without spin. Its barriers differed from our DFT code's by a mean 0.004 eV (0.6% of their mean size), and by at most 0.03."], "outcome": "The top is a saddle that was converged on DFT's forces, with a negative curvature along its mode. DFT relaxations from its two sides gave the structures before and after it. Those could stop at 0.05 eV/Å, so either may be a shelf and no true minimum.", "top_above_the_reactants_eV": {"rev-vdW-DF2": 0.18, "r²SCAN+rVV10": 0.22, "optB88-vdW": 0.17, "RPBE": 0.14, "range": "0.08 eV, 45% of their mean size (0.05 eV without RPBE)"}, "reaction_energy_eV": {"rev-vdW-DF2": -0.22, "r²SCAN+rVV10": -0.24, "optB88-vdW": -0.27, "RPBE": -0.43, "range": "0.21 eV, 72% of their mean size (0.05 eV without RPBE)", "signs": "agree"}, "rates": {"about": "By transition-state theory, at kT/h over the highest in free energy of the top and the two sides, with no tunnelling, diffusion or count of equivalent paths. Where two fragments meet, a constant is per site, and is to be multiplied by both coverages. The adsorbate's atoms vibrate harmonically on a rigid slab, with imaginary modes and those under 50 cm⁻¹ raised to that, which understates the entropy of what is loosely bound.", "°C": [200, 300, 400], "forward": {"rev-vdW-DF2_zero_point_change_to_the_top_eV": -0.02, "rev-vdW-DF2_prefactor_over_the_top_at_300_°C_per_s": "6.8e+12", "log10_rate_constant_per_s": {"rev-vdW-DF2": [11.1, 11.4, 11.6], "r²SCAN+rVV10": [10.6, 11.0, 11.3], "optB88-vdW": [11.1, 11.5, 11.7], "RPBE": [11.5, 11.8, 12.0], "range": [0.9, 0.8, 0.7], "range_without_RPBE": [0.5, 0.5, 0.4]}}, "backward": {"rev-vdW-DF2_zero_point_change_to_the_top_eV": -0.01, "rev-vdW-DF2_prefactor_over_the_top_at_300_°C_per_s": "1.7e+12", "log10_rate_constant_per_s": {"rev-vdW-DF2": [8.0, 8.7, 9.3], "r²SCAN+rVV10": [7.4, 8.2, 8.8], "optB88-vdW": [7.6, 8.4, 9.0], "RPBE": [6.3, 7.3, 8.1], "range": [1.7, 1.4, 1.2], "range_without_RPBE": [0.6, 0.5, 0.5]}}}, "in_rev-vdW-DF2": {"apart": {"SiCl2OH*": "O to 1 Si; Si to 1 Mo and 1 Si", "Cl*": "Cl to 1 Si", "SiClOH*": "Si to 1 Mo and 1 Si"}, "along_the_path": {"before": {"eV_against_the_top_on_the_structures_mesh": 0.0, "parting_Si3–Cl4_Å": 2.4, "bonded": "Si to 1 Mo and 2 Si; Cl to 1 Si"}, "top": {"eV_against_the_top_on_the_structures_mesh": 0.0, "parting_Si3–Cl4_Å": 2.63, "bonded": "Si to 1 Mo and 2 Si; Cl to 1 Si"}, "after": {"eV_against_the_top_on_the_structures_mesh": -0.11, "parting_Si3–Cl4_Å": 3.41, "bonded": "Si to 1 Mo and 2 Si; Cl to 1 Si (×2)"}}, "at_the_top": {"bonds_to_the_slab_Å": {"Si3–Mo(s)": [2.42], "Si3–Si(s)": [2.76, 2.79], "Cl4–Si(s)": [2.22]}, "own_bonds_Å": {"O1–H2": 0.97, "O1–Si3": 1.65, "Si3–Cl4": 2.63, "Si3–Cl5": 2.12}, "bader_charge_e": -0.62, "bader_charges_e": {"O1": -1.38, "H2": 0.58, "Si3": 1.61, "Cl4": -0.7, "Cl5": -0.73}, "work_function_eV": {"clean": 4.58, "with_it": 4.39}, "d_band_centre_of_the_bonded_atoms_when_clean_eV": -0.28, "largest_move_of_a_slab_atom_Å": 0.4, "wavenumbers_cm-1": "33 52 74 80 130 154 195 213 254 298 319 463 787 879 3698", "structure_Å": "O1 0.00 0.00 2.03; H2 -0.01 0.05 3.01; Si3 1.33 -0.67 1.32; Cl4 0.59 -3.01 2.26; Cl5 2.85 -0.36 2.77; Mo(s) 1.73 -1.07 -1.04; Si(s) 0.94 1.36 -0.51; Si(s) 0.43 -2.98 0.04"}}, "doubts": ["Some of these results are doubtful; see the notes after them."], "notes_on_the_results": {"doubts": ["On a rigid slab the saddle has no imaginary mode, so its lowest one is left out of the rates."]}, "run_times": ["a search for a fragment's poses with the learned potential PET-MAD (89 atoms): 546 s on 16 vCPUs (AMD EPYC).", "a search for a step's saddles with the learned potential PET-MAD (89 atoms): 1,157 s on 16 vCPUs (AMD EPYC).", "rev-vdW-DF2 search for a saddle and its ends in our DFT code, with the learned potential PET-MAD choosing the steps, 2 runs (89 atoms): 452 to 460 s each on 16 vCPUs (AMD EPYC).", "rev-vdW-DF2 relaxation of a slab in our DFT code (84 atoms): 23 s on 16 vCPUs (AMD EPYC).", "rev-vdW-DF2 single point on a slab in our DFT code, with a search for lower electronic states, 3 runs (84 to 89 atoms): 16 to 289 s each on 16 vCPUs (AMD EPYC).", "r²SCAN+rVV10 single point on a slab in our DFT code, with a search for lower electronic states, 2 runs (84 to 89 atoms): 92 to 148 s each on 16 vCPUs (AMD EPYC).", "optB88-vdW single point on a slab in our DFT code, with a search for lower electronic states, 2 runs (84 to 89 atoms): 29 to 56 s each on 16 vCPUs (AMD EPYC).", "RPBE single point on a slab in our DFT code, with a search for lower electronic states, 2 runs (84 to 89 atoms): 38 to 41 s each on 16 vCPUs (AMD EPYC).", "searches for saddles and their ends with a learned potential, and not DFT (89 atoms): 30 s on one shared H100.", "rev-vdW-DF2 force constants of an adsorbate by finite differences in our DFT code (89 atoms): 500 s on 16 vCPUs (AMD EPYC)."]}